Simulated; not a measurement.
{"molecule": "HfCpH3", "what": "The cross section and rate for the ionisation of (cyclopentadienyl)trihydridohafnium by electrons, with its polarisability, in the gas", "formula": "C5H8Hf", "ligands": {"Cp": "cyclopentadienyl"}, "about": "Each species is calculated as one molecule in vacuum, in its lowest form found. Molecules are chosen to fill series, and some have never been made.", "series": ["The ions of MCpH3, in the gas", "The ions of HfH3X, in the gas", "The ions of HfCpX3, in the gas", "The ions of HfCp₄₋ₙHₙ, in the gas", "The ions of HfCpHₙ, in the gas"], "method": {"structure": "The lowest form found of the neutral, a singlet, from starts that the learned potential OrbMol-v2 proposed. It was relaxed in ωB97X-D3(BJ), in PySCF.", "cross_section": "The binary-encounter-Bethe (BEB) model of Kim and Rudd (Phys. Rev. A 50, 3954), a formula with no fitted constant, on the binding and kinetic energies of Hartree–Fock orbitals from PySCF 2.15.1. Those are in def2-TZVP. The level with the largest share (99%) of the orbital that ωB97X-D3(BJ)'s ion lacks is moved to ωB97M-V's vertical ionisation energy, as is any that lies above that, and the others keep Hartree–Fock's energies, which are often too deep. The rates depend strongly on those levels, so they're rougher than the peak. It's the total over all the ions that a collision gives, but leaves out excitation followed by autoionisation. Orbitals of like energies are listed together. Atoms beyond Ne have that basis uncontracted, and SBKJC core potentials, after Huo and Kim (Chem. Phys. Lett. 319, 576). Ionisation from those cores is left out.", "on_G₀W₀'s_levels": "The same sum, on ωB97X-D3(BJ)'s orbitals in that basis, with their binding energies from PySCF's G₀W₀ (density-fitted, by analytic continuation), and with no level moved. Each estimates a band of the photoelectron spectrum, without spin–orbit coupling, though beyond about 20 eV a real band often breaks up into satellites. Levels that DFT puts deeper than 40 eV only keep DFT's energies, and are marked so. A level's make-up is Löwdin's, in the free atoms' orbitals.", "dipole_and_polarisability": "ωB97M-V without its VV10 term, in PySCF, with all electrons in x2c-TZVPPall and diffuse functions. The polarisability is the electronic part alone, from the dipole in small static fields."}, "checks_against_measurements": ["On 1 measured peak cross section of a transition metal's compound, BEB on Hartree–Fock's levels is off by 0.30 Å² (2.0%), but that is too few to judge. BEB on G₀W₀'s levels is off by 9.7%.", "The rates, and the cross sections away from the peak, aren't checked.", "On 23 measured first photoelectron bands of transition metals' compounds (mostly closed shells), G₀W₀ is off by a mean of 0.25 eV (2.6%) and at most 0.7 eV, which passes the limit of 5% that was set beforehand. Their deeper levels aren't checked.", "On 16 measured polarisabilities (of hydrides, halides, three metallocenes and OsO4), ωB97M-V is off by a mean of 0.31 Å³ (3.6%), which passes the limit of 6% that was set beforehand, as do its trends. It had no case like this one, so this counts as unchecked."], "vertical_ionisation_energy_eV": {"ωB97M-V": 9.76, "PBE0-D3(BJ)": 9.5, "r²SCAN-D4": 9.31, "B2GP-PLYP-D3(BJ)": 9.78, "CCSD(T)": 9.81}, "Hartree–Fock_orbitals_[binding_eV,kinetic_eV,electrons]": [[10.0, 28.9, 4, "moved to the ionisation energy"], [10.9, 18.2, 4], [11.6, 16.3, 2], [15.1, 36.8, 4], [15.7, 23.9, 2], [15.8, 34.1, 4], [20.0, 26.0, 2], [20.9, 35.9, 4], [27.0, 41.4, 4], [32.7, 38.7, 2], [44.9, 43.3, 6], [81.6, 33.2, 2], [306.5, 435.9, 10]], "BEB_cross_section_Å²": {"10 eV": 0.0676, "12 eV": 1.05, "15 eV": 3.11, "20 eV": 6.67, "30 eV": 11.6, "50 eV": 15.3, "70 eV": 15.9, "100 eV": 15.3, "200 eV": 12.0, "500 eV": 6.96, "1000 eV": 4.21}, "its_peak": {"eV": 70, "Å²": 15.9}, "BEB_rate_coefficient_for_Maxwellian_electrons_m³_per_s": {"kT = 2 eV": {"value": 5.2e-16, "with_the_methods'_highest_and_lowest_ionisation_energies": [5.1e-16, 6.3e-16]}, "kT = 3 eV": {"value": 4.1e-15, "with_the_methods'_highest_and_lowest_ionisation_energies": [4e-15, 4.6e-15]}, "kT = 5 eV": {"value": 2.5e-14, "with_the_methods'_highest_and_lowest_ionisation_energies": [2.5e-14, 2.6e-14]}, "kT = 10 eV": {"value": 1.2e-13, "with_the_methods'_highest_and_lowest_ionisation_energies": [1.2e-13, 1.2e-13]}}, "on_G₀W₀'s_levels": {"G₀W₀_levels_[binding_eV,kinetic_eV,electrons,make-up]": [[9.9, 27.3, 4, "72% C 2p"], [10.1, 22.5, 4, "47% H 1s, 35% Hf 5d"], [10.9, 16.7, 2, "58% H 1s, 25% Hf 6s"], [13.8, 37.3, 4, "78% C 2p"], [14.3, 24.9, 2, "84% C 2p"], [14.5, 35.0, 4, "70% C 2p, 27% H 1s"], [18.2, 26.4, 2, "56% C 2p, 29% H 1s"], [18.7, 36.7, 4, "49% C 2p, 25% C 2s"], [23.2, 42.2, 4, "55% C 2s, 29% C 2p"], [27.7, 39.3, 2, "62% C 2s, 24% C 2p"], [41.0, 43.3, 6, "98% Hf 5p", "DFT's"], [73.3, 33.6, 2, "97% Hf 5s", "DFT's"], [280.4, 435.4, 10, "99% C 1s", "DFT's"]], "BEB_cross_section_Å²": {"10 eV": 0.029, "12 eV": 1.39, "15 eV": 3.77, "20 eV": 7.86, "30 eV": 13.3, "50 eV": 17.2, "70 eV": 17.7, "100 eV": 17.0, "200 eV": 13.2, "500 eV": 7.62, "1000 eV": 4.6}, "its_peak": {"eV": 68, "Å²": 17.8}, "BEB_rate_coefficient_for_Maxwellian_electrons_m³_per_s": {"kT = 2 eV": 6.5e-16, "kT = 3 eV": 4.9e-15, "kT = 5 eV": 2.9e-14, "kT = 10 eV": 1.4e-13}, "agreement": "Its first level, at 9.89 eV, is 1% above ωB97M-V's vertical ionisation energy without its spin–orbit shift. Its peak is 12% above that on Hartree–Fock's levels, and its rate at kT = 3 eV is 21% above theirs."}, "in_ωB97M-V": {"dipole_moment_D": 2.45, "mean_polarisability_Å³": 14.3}, "atoms_in_ωB97X-D3(BJ)_Å": "Hf 0.000 0.000 0.000; C -2.440 -0.257 -0.371; C -1.918 -1.559 -0.161; C -1.452 -1.641 1.176; C -1.673 -0.380 1.787; C -2.288 0.473 0.835; H -2.861 0.118 -1.304; H -1.863 -2.352 -0.909; H -0.988 -2.508 1.643; H -1.396 -0.102 2.805; H -2.570 1.513 0.999; H 0.365 1.679 0.734; H 0.027 0.133 -1.864; H 1.293 -1.225 0.562", "run_times": ["ωB97X-D3(BJ) relaxations of a neutral species, with its vibrations, and its single points in four functionals and with spin–orbit coupling, and its ions at that structure, its Hartree–Fock orbitals and its dipole in small fields, in PySCF (14 atoms): 751 s on 8 vCPUs (Intel Xeon).", "ωB97X-D3(BJ) single points of a neutral and its cation, with the neutral's Hartree–Fock orbitals and G0W0 levels, in PySCF (14 atoms): 103 s on 8 vCPUs (AMD EPYC)."]}